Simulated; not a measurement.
{"formula": "Li2WO4", "space_group": "R-3", "property": "relaxed structure and ground state", "method": {"name": "r²SCAN0", "program": "dft", "in_general": "The crystal is relaxed with density functional theory in a plane-wave PAW code, using r²SCAN0, a hybrid of r²SCAN with a quarter of exact exchange, with spin. DFT starts from a learned potential's guess (PET-MAD or PET-OMat) where that lies near the starting structure, and from the starting structure too where the guess goes far. A few collinear magnetic orders are tried wherever a moment survives, and the relaxation keeps the starting symmetry unless such an order lowers it. All this is at 0 K, for perfectly ordered crystals, without zero-point energy, spin–orbit coupling, a Hubbard U or long-range dispersion forces. Here r²SCAN relaxes each crystal first and searches its magnetic orders. r²SCAN0 then relaxes it again on a coarser k-mesh, and its energy is corrected to the usual mesh by the change that r²SCAN shows between the two. In HSE06, where we tested it, that leaves an error of about 2 meV per atom in an insulator, and up to 20 in a metal. Where both functionals give a crystal no moments and a gap of over 0.15 eV, and r²SCAN shows that the coarser mesh displaces its structure, that is corrected in the same way."}, "structure": {"cell": {"a": 14.26, "c": 9.502}, "sites": [["Li", "18f", 0.0189, 0.2111, 0.4132], ["Li", "18f", 0.0241, 0.215, 0.0851], ["W", "18f", 0.0202, 0.2157, 0.7493], ["O", "18f", 0.0007, 0.3283, 0.7475], ["O", "18f", 0.0913, 0.217, 0.9029], ["O", "18f", 0.0881, 0.2143, 0.5946], ["O", "18f", 0.0982, 0.207, 0.2493]], "relaxed_in": "r²SCAN0", "starting_structure": "a measured one from the Crystallography Open Database", "before_relaxation": {"space_group": "R-3", "cell": {"a": 14.361, "c": 9.602}, "sites": [["Li", "18f", 0.014, 0.205, 0.409], ["Li", "18f", 0.027, 0.214, 0.089], ["W", "18f", 0.0204, 0.2157, 0.7493], ["O", "18f", 0.001, 0.3285, 0.7498], ["O", "18f", 0.0909, 0.2147, 0.9007], ["O", "18f", 0.097, 0.2205, 0.5972], ["O", "18f", 0.0995, 0.2112, 0.25]]}}, "values": {"volume_Å3_per_atom": 13.28, "density_g_per_cm3": 4.67, "formation_energy_eV_per_atom": -2.381, "band_gap_eV": 8.02, "least_direct_gap_eV": 8.07, "magnetic_order": "none"}, "measured": ["Measured at an unlisted temperature: a = 14.361 Å and c = 9.602 Å (Zachariasen and Plettinger, Acta Crystallographica 14, 229, 1961; COD 2310515). The relaxed volume is 2.4% smaller. In the measured cell, the relaxed fractional coordinates put every atom within 0.12 Å of its measured place."], "notes_on_the_results": {"notes": ["Relaxed Li₂WO₄: space group R-3, 42 atoms in the primitive cell, 13.28 Å³ per atom, 4.67 g/cm³", "Neighbours: Li1 and Li2 have 4 O at 1.92 to 1.98 Å [LiO₄ tetrahedron, angles 100 to 116°]. W has 4 O (2 at 1.76 and 2 at 1.77 Å) [WO₄ tetrahedron]. O1, O2, O3 and O4 have 1 W at 1.76 to 1.77 Å and 2 Li at 1.92 to 1.98 Å. The shortest Li–Li distance is 3.12 Å and Li–W 3.19 Å.", "Formation energy: −2.381 eV per atom, from bcc Li (space group Im-3m), bcc W (space group Im-3m) and O₂ molecules.", "Magnetism: no moments.", "r²SCAN had relaxed the crystal to 13.49 Å³ per atom.", "Band gap (r²SCAN0): 8.02 eV, indirect, from Γ to a point near k = (0.04, 0.95, 0.02). The least direct gap is 8.07 eV, at a point near k = (0.04, 0.95, 0.02). On this structure r²SCAN's gap is 5.80 eV, and its least direct gap is 5.85 eV. Here k is in the reciprocal axes of the conventional cell."]}, "run_times": {"this_calculation": ["The learned potential PET-MAD, first guess at the structure, which DFT may not use (42 atoms): 15 s on 4 vCPUs (AMD EPYC).", "r²SCAN single point, 3 runs (42 atoms): from 7 s (3×3×3 k-mesh, spin-polarised) to 18 s (80 k-points) on 16 vCPUs (AMD EPYC), summing to 32 s.", "r²SCAN single point (42 atoms, 2×2×2 k-mesh): 7 s on 4 vCPUs (AMD EPYC).", "r²SCAN relaxation (42 atoms, 3×3×3 k-mesh, 5 steps): 12 s on 16 vCPUs (AMD EPYC).", "r²SCAN0 relaxation (42 atoms, 2×2×2 k-mesh, 6 steps): 53 s on 16 vCPUs (AMD EPYC).", "r²SCAN single point with band energies, 3 runs (42 atoms, 3×3×3 k-mesh): from 12 s (bands at 48 k-points) to 22 s (bands at 23 k-points) on 16 vCPUs (AMD EPYC), summing to 48 s.", "r²SCAN0 single point with band energies (42 atoms, 3×3×3 k-mesh, bands at 2 k-points): 48 s on 16 vCPUs (AMD EPYC).", "Together these used 53 vCPU-minutes."]}}